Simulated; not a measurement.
{"formula": "Rb4RhGeCl12", "space_group": "P4/mmm", "property": "relaxed structure and formation energy", "method": {"name": "r²SCAN+rVV10", "program": "dft"}, "notes": ["A learned potential took the relaxation's first steps, and DFT finished it. No distortion of lower symmetry was looked for, except any that an order of spins or orbitals brings, so the crystal may be unstable against one.", "The hull is built from a list of measured and predicted phases of these elements, in the same method. Most of those were relaxed by a learned potential and then loosely by DFT, which in a few left the potential's cell as it was.", "In our tests the cohesive energies of 22 transition metals missed by 0.4 eV per atom on average, and a compound carries its elements' errors in proportion.", "A label such as Cl1 counts that element's sites, in the structure's order.", "The formation energy is relative to bcc Rb, fcc Rh, diamond Ge and Cl₂ molecules.", "Our list of phases has no other structure of this formula, so none was compared.", "Without a U, the gap in r²SCAN+rVV10 of a compound with moments on an open d shell can be several times too narrow.", "The calculation leaves out spin–orbit coupling, which is strong on Rh, and can change or remove the moments, and with them the order and any gap.", "r²SCAN+rVV10 can choose the wrong magnetic order, or give one to a crystal that really has none."], "values": {"formation_energy_eV_per_atom": -1.62, "energy_above_hull_meV_per_atom": 0, "cohesive_energy_eV_per_atom": 3.23, "band_gap_eV": 0.31, "density_g_per_cm3": 3.32, "volume_Å3_per_atom": 26.16, "magnetic_order": "antiferromagnetic", "kind_of_order_is_decided_in_this_method": true, "net_moment_μB_per_formula_unit": 0.0, "dimensions_of_bonding": 3, "is_polar": false, "nearest_neighbours_Å": {"Ge–Cl": 2.3, "Rh–Cl": 2.31, "Rb–Cl": 3.43}, "neighbours": {"Rb": "12 Cl at 3.43 to 3.50 Å [RbCl₁₂ cuboctahedron]", "Rh": "6 Cl (4 at 2.31 and 2 at 2.35 Å) [RhCl₆ octahedron]", "Ge": "6 Cl (4 at 2.30 and 2 at 2.32 Å) [GeCl₆ octahedron]", "Cl1 and Cl3": "1 Rh at 2.31 to 2.35 Å and 4 Rb at 3.44 to 3.50 Å", "Cl2 and Cl4": "1 Ge at 2.30 to 2.32 Å and 4 Rb at 3.43 to 3.47 Å"}, "lowest_mixture_of_other_formulas": [{"formula": "Rb2GeCl6", "space_group": "Fm-3m", "share_of_atoms": 0.5, "formation_energy_eV_per_atom": -1.708, "structure_is_by_analogy": true}, {"formula": "Rb2RhCl6", "space_group": "Fm-3m", "share_of_atoms": 0.5, "formation_energy_eV_per_atom": -1.533, "structure_is_from": "Alexandria"}], "energy_above_that_mixture_meV_per_atom": 0}, "structure": {"cell": {"a": 6.862, "c": 10.001}, "sites": [["Rb", "4i", 0, 0.5, 0.2522], ["Rh", "1a", 0, 0, 0], ["Ge", "1d", 0.5, 0.5, 0.5], ["Cl", "2g", 0, 0, 0.2352], ["Cl", "2h", 0.5, 0.5, 0.268], ["Cl", "4j", 0.2385, 0.2385, 0], ["Cl", "4k", 0.263, 0.263, 0.5]], "relaxed_in": "r²SCAN+rVV10", "before_relaxation": {"source": "a guess, made by putting other elements into another crystal's structure, and relaxing or resizing it with learned potentials", "space_group": "P4/mmm", "cell": {"a": 6.98, "c": 10.045}, "sites": [["Rb", "4i", 0, 0.5, 0.2451], ["Rh", "1a", 0, 0, 0], ["Ge", "1d", 0.5, 0.5, 0.5], ["Cl", "2g", 0, 0, 0.2324], ["Cl", "2h", 0.5, 0.5, 0.2696], ["Cl", "4j", 0.2366, 0.2366, 0], ["Cl", "4k", 0.2664, 0.2664, 0.5]]}}, "notes_on_the_results": {"notes": ["The relaxed crystal is itself among the listed phases, one built by analogy with a form of Rb₄RhSbCl₁₂.", "Whether the band gap is direct is left open, since the calculated cell, of 36 atoms, is nearly 8 copies of a smaller one, whose bands it folds together."], "on_the_method": {"known_error": "On compounds with a large volume per atom in our tests, it missed measured formation enthalpies by 0.06 eV per atom and volumes by 1.7% on average. Its competing phases and elements may have used any of our builds. Put on one zero, their energies agreed within 0.13 meV per atom in nine of ten, but about one magnetic run in fifty ended in another state."}}, "run_times": {"relaxation_and_ground_state": ["The learned potential PET-MAD, first guess at the structure, which DFT may not use (18 atoms): 12 s on 4 vCPUs (AMD EPYC).", "r²SCAN+rVV10 single point (18 atoms, 36 k-points, spin-polarised): 92 s on 4 vCPUs (Intel Xeon).", "r²SCAN+rVV10 relaxation (18 atoms, 96 k-points, spin-polarised, 6 steps): 37 s on 16 vCPUs (Intel Xeon).", "r²SCAN+rVV10 single point, 2 runs (18 atoms, light settings): 17 s (64 k-points) and 20 s (36 k-points, spin-polarised) on 4 vCPUs (Intel Xeon).", "r²SCAN+rVV10 single point, 10 runs (spin-polarised): from 5 s (18 atoms, 64 k-points, light settings) to 84 s (36 atoms, 245 k-points) on 16 vCPUs, summing to 3.6 min.", "r²SCAN+rVV10 single point with band energies, 3 runs (36 atoms, 245 k-points, spin-polarised): from 54 s (bands at 42 k-points) to 1.7 min (bands at 39 k-points) on 16 vCPUs, summing to 4.2 min.", "Together these used 2.4 vCPU-hours."]}}